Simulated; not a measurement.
{"formula": "C13H19N3O5", "space_group": "P2_1", "property": "spin–orbit splittings at the band edges", "method": {"name": "r²SCAN with spin–orbit coupling", "program": "dft", "known_error": "In our tests on 11 semiconductors with no atom heavier than tellurium, r²SCAN's split-off energies were typically 5% under the measured ones (in Carrier and Wei, arXiv:cond-mat/0403409), while its gaps are usually too narrow, and its spin splittings have had only one test against measurement (Sakano et al., arXiv:1205.3005)."}, "notes": ["The bands, and so the gap, were made self-consistent with spin–orbit coupling, with no atom moved.", "Coordinates of k are in the reciprocal axes of the conventional cell.", "The remaining notes are on the crystal's structure and ground state.", "In a crystal of molecules, the gap in r²SCAN+rVV10 was typically 35 to 45% narrower than by G₀W₀ in our tests."], "structure": {"cell": {"a": 5.677, "b": 7.917, "c": 14.778, "beta": 94.55}, "sites": [["C", "2a", -0.0014, -0.0058, 0.1445], ["C", "2a", -0.0064, 0.0125, 0.0511], ["C", "2a", 0.0042, 0.9003, 0.7554], ["C", "2a", 0.0827, 0.0172, 0.8351], ["C", "2a", 0.1654, 0.5, 0.3113], ["C", "2a", 0.1858, 0.9107, 0.1939], ["C", "2a", 0.1783, 0.9433, 1.0053], ["C", "2a", 0.1999, 0.7068, 0.6568], ["C", "2a", 0.2298, 0.9369, 0.9118], ["C", "2a", 0.3718, 0.8422, 0.1508], ["C", "2a", 0.3646, 0.858, 0.0567], ["C", "2a", 0.4339, 0.6654, 0.6189], ["C", "2a", 0.439, 0.8491, 0.9103], ["H", "2a", 0.0772, 0.5696, 0.1395], ["H", "2a", 0.0924, 0.2922, 0.2202], ["H", "2a", 0.0923, 0.9543, 0.5439], ["H", "2a", 0.1522, 0.5778, -0.0143], ["H", "2a", 0.1457, 0.5446, 0.82], ["H", "2a", 0.0849, 0.968, 0.4404], ["H", "2a", 0.1812, 0.8971, 0.2667], ["H", "2a", 0.1745, 0.1252, 0.8072], ["H", "2a", 0.178, 0.1848, 0.6198], ["H", "2a", 0.2885, 0.5961, 0.4888], ["H", "2a", 0.3377, 0.4334, 0.5644], ["H", "2a", 0.3624, 0.9069, 0.7199], ["H", "2a", 0.3354, 0.232, 0.9878], ["H", "2a", 0.4487, 0.1702, 0.6486], ["H", "2a", 0.4482, 0.1056, 0.3285], ["H", "2a", 0.4589, 0.3169, 0.1458], ["H", "2a", 0.5139, 0.7761, 0.189], ["H", "2a", 0.4368, 0.0191, 0.4823], ["H", "2a", 0.4802, 0.28, 0.4024], ["O", "2a", 0.0193, 0.6226, 0.6383], ["O", "2a", 0.0879, 0.56, 0.3822], ["O", "2a", 0.1705, 0.9111, 0.4919], ["O", "2a", 0.3285, 0.2433, 0.6172], ["O", "2a", 0.372, 0.5206, 0.2889], ["N", "2a", 0.209, 0.8388, 0.7131], ["N", "2a", 0.3997, 0.5488, 0.5416], ["N", "2a", 0.4826, 0.3009, 0.0035]], "relaxed_in": "r²SCAN+rVV10", "starting_structure": "a measured one from the Crystallography Open Database"}, "values": {"r²SCAN_gap_without_the_coupling_eV": 3.46, "r²SCAN_gap_with_the_coupling_eV": 3.46, "valence_top_at": "near k = (0, 0, 0.33)", "conduction_bottom_at": "near k = (0.21, 0, 0.19)", "valence_spin_splitting_meV": 0, "valence_spin_splitting_coefficient_α_eV_Å": "under 0.05", "conduction_spin_splitting_meV": 0}, "ground_state": {"method": "r²SCAN+rVV10", "program": "dft", "energy_above_hull_meV_per_atom": 123, "magnetic_order": "none"}, "notes_on_the_results": {"notes": ["Without the coupling, neither edge is a threefold level that lies clear of the other bands, so no split-off energy is given.", "Spins at the valence edge: the band's two branches lie within 1 meV of each other. Near the zone-boundary point k = (0, 0, 0.5) they have no splitting that is linear in k, or one with a coefficient under 0.05 eV Å.", "Spins at the conduction edge: the band's two branches lie within 1 meV of each other. The edge is a valley away from the k-points at which time reversal makes them meet, so it has no linear coefficient.", "The remaining notes are on the crystal's structure and ground state.", "Its volume ends 7% smaller than in the measured structure from which it began. The calculation leaves out thermal and zero-point expansion."]}, "run_times": {"this_property": ["r²SCAN single point, 2 runs (80 atoms): 10 s (16 k-points) and 35 s (60 k-points) on 16 vCPUs.", "r²SCAN single point with band energies, 2 runs (80 atoms, 16 k-points): 23 s (bands at 33 k-points) and 79 s (bands at 67 k-points) on 16 vCPUs.", "r²SCAN+SOC single point with band energies (80 atoms, 16 k-points, with a search for the band edges over many further k-points): 3.4 min on 16 vCPUs (AMD EPYC).", "Together these used 93 vCPU-minutes."]}}